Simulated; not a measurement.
{"formula": "NbON", "space_group": "P2_1/c", "property": "point defect", "of": {"defect": "interstitial N"}, "method": {"name": "r²SCAN supercell at one k-point, searched from several starting structures in PBEsol, corrected for its size, and set against HSE06's band edges", "program": "VASP 6.6.1, with our DFT code for the band edges and the permittivity, and pydefect 0.10.1 for the correction", "known_error": "This sort of defect wasn't checked systematically, but donors' levels deeper than 0.1 eV were 0.4 eV from measured ones on average, and anion vacancies' 0.6 eV; formation energies were 0.5 eV off for Schottky and Frenkel pairs, nearly all in halides, and a like calculation of neutral oxygen vacancies was 0.8 eV off."}, "notes": ["Charges from +3 to −3 were calculated, in a supercell of 96 atoms whose images lie 10.4 Å apart. There, at one mean-value k-point, away from Γ, VASP relaxed 32 defect structures with PBEsol, and then, with r²SCAN, the best at each charge that the defect held. A relaxation stops, often at its first step in the second functional, once it is predicted to gain under 4 meV more in the first or 8 meV in the second, and that gain is counted. One that runs out of steps may have up to 50 meV left. The size correction (after Kumagai and Oba) uses a static permittivity of 22 to 40 by axis.", "Each charge's spin was chosen at a k-point that splits degenerate levels, and in PBEsol unless another came close there, so a higher one may be the true one. Only its likeliest places were calculated, so a lower one may have been missed. Only the nearest neighbours are listed, so longer bonds may be left out. In such a compound of Nb, HSE06's gap may be too wide as well as too narrow, and the levels' depths err with it. The edges' error also passes into the formation energies of charged states, and of those with a shallow or localised carrier.", "The remaining notes are on the crystal's structure and ground state.", "The gap in r²SCAN is typically 20 to 30% too narrow, by our tests."], "caution": "Some of these results are doubtful; see the notes after them.", "structure": {"cell": {"a": 4.982, "b": 5.04, "c": 5.197, "beta": 99.72}, "sites": [["Nb", "4e", 0.2074, 0.0483, 0.2804], ["O", "4e", 0.4394, 0.1782, 0.6503], ["N", "4e", 0.0547, 0.7451, 0.5253]], "relaxed_in": "r²SCAN", "starting_structure": "a measured one from the Crystallography Open Database"}, "values": {"host_band_gap_eV": 2.76, "stable_charges": [3, 1, -1], "further_charges_may_be_stable": true, "transition_levels": [{"charges": "+3/+1", "above_valence_band_eV": 0.8, "below_conduction_band_eV": 1.96}, {"charges": "+1/-1", "above_valence_band_eV": 1.71, "below_conduction_band_eV": 1.05}], "formation_energy_with_fermi_level_at_valence_band_top_eV": {"+3": 1.63, "+2": 2.48, "+1": 3.23, "0": 5.4, "-1": 6.64, "-3": 12.81}, "formation_energy_with_fermi_level_in_mid_gap_eV": 4.61, "growth_for_these_energies": {"chemical_potentials_from_elements_at_0_K_eV": {"N": -0.8}, "in_equilibrium_with": ["solid Nb₅N₆ from the Materials Project", "solid Nb₁₂O₂₉ from the Materials Project"]}, "capture_of_a_carrier": {"charge_before": 0, "captures": "electron", "zero_phonon_line_eV": 1.52, "relaxation_energy_eV": 0.59, "mean_phonon_energy_meV": 74, "huang_rhys_factor": 8.0, "classical_barrier_to_nonradiative_capture_eV": 0.37, "emission_peak_if_radiative_eV": 0.93, "emission_width_at_300_K_eV": 0.52}}, "ground_state": {"method": "r²SCAN", "program": "our DFT code", "energy_above_hull_meV_per_atom": 0, "magnetic_order": "none"}, "notes_on_the_results": {"notes": ["Aligned by the mean electrostatic potential, HSE06's valence-band top lies 0.52 eV below r²SCAN's, and its conduction-band bottom 0.29 eV above r²SCAN's, whose gap is 1.95 eV with the supercell's settings. Unless it is said below, a deep level stays put while those edges move, so its depth changes by that edge's shift.", "The level (+3/+1) takes more than one electron at once, but there the charge +2 lies 0.06 eV higher, so near that a negative U isn't shown. The level (+1/−1) takes more than one electron at once (negative U), and there the charge 0 lies 0.47 eV higher.", "At a charge of −1, it has 1 N at 1.40 Å. At a charge of +1, it has 2 N at 1.42 to 1.50 Å. At a charge of +3, it has 1 N at 1.26 Å and 1 O at 1.35 Å.", "At a charge of −3 it or the atoms near it can rearrange, but the best such structure that was found misses being stable by 0.64 eV where it comes nearest: it has 3 Nb at 2.02 to 2.14 Å, 2 N at 2.15 to 2.22 Å and 2 O at 2.28 to 2.35 Å.", "By these energies the crystal can't form from N₂ and O₂ at 1000 K and 1 bar (−1.03 eV for N and −1.10 eV for O), so the growth that needs the least of those gases is taken, whether or not it is the best. From its element at 0 K, whatever else that would form, it costs 0.79 eV less.", "At a charge of 0 the defect can capture an electron from the conduction-band bottom, which frees 1.52 eV. The atoms then move, by 1.5 amu^½ Å in mass-weighted distance, and give 0.59 eV to phonons, so the emission peaks at 0.93 eV. Of that relaxation, 0.12 eV is the correction for the cell's size, mostly for the ions' polarisation beyond it. The motion and its forces are only those within the cell. By the forces that set off that motion, the phonons' mean energy is 74 meV, and so the Huang–Rhys factor is 8.0. That makes the band 0.49 eV wide at half its height in the cold, and 0.52 eV at 300 K. The two states' parabolas cross 0.37 eV up, which is the classical barrier to capture without light. Any error in HSE06's gap passes into these energies. This capture is at the level (0/−1), 1.24 eV above the valence-band top and 1.52 eV below the conduction-band bottom. That isn't among the levels above, since the state at a charge of 0 misses being stable by 0.47 eV where it comes nearest. In that state, with one unpaired electron and 64% of the atoms' spin on two N and two Nb, it has 1 N at 1.37 Å. Stiff modes rule the phonons' mean energy, so the Huang–Rhys factor is a lower bound. In our tests in GaN, this method's emission peaks were 0.15 to 0.9 eV too low.", "The search stops at a charge of +3, though the defect has more electrons to lose. So a level may be missing, and the formation energy too high where the Fermi level is low."]}, "run_times": {"this_property": ["Our DFT code, r²SCAN single point (12 atoms, 80 k-points): 10 s on 4 vCPUs (Intel Xeon Platinum 8488C).", "Our DFT code, HSE06 single point with band energies (12 atoms, 80 k-points, bands at 5 k-points): 65 s on 16 vCPUs (AMD EPYC).", "Our DFT code, r²SCAN single point with band energies (12 atoms, 160 k-points, bands at 4 k-points): 11 s on 4 vCPUs (AMD EPYC).", "Our DFT code, r²SCAN DFPT Γ-point phonons, permittivity and Born charges with their ground state (12 atoms, 120 k-points, further k-points of its own for the field's response): 26 s on 16 vCPUs (AMD EPYC).", "pydefect, finite-size charge corrections, 40 runs: 2 to 5 s each on 4 vCPUs, summing to 1.7 min.", "Its runs, timed or not, include those on the perfect crystal, and any on an element, but not those behind its hull of competing phases."]}}